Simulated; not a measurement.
{"formula": "FeRh2Pt8", "space_group": "C2/m", "property": "plasma frequency and Fermi velocity", "method": {"name": "r²SCAN", "program": "The DFT code and BoltzTraP2 26.3.1", "known_error": "In our tests on 28 metals, its plasma frequencies missed the measured ones by 13% in the median and were mostly too high, most of all in the magnets Fe and FeSn, at 1.7 and 2.6 times the measured."}, "notes": ["BoltzTraP2 interpolated the bands from 15940 irreducible k-points. The sums over the Fermi surface are at 300 K, without spin–orbit coupling. The plasma frequency is Drude's, unscreened. All electrons are taken to have one mean free path λ, which isn't calculated. Correlations that make electrons heavier are left out.", "These are the figures of the magnetic order that is given, and can change much with that order.", "The remaining notes are on the crystal's structure and ground state.", "r²SCAN puts the magnetic metals Cr, Fe and Co too low in energy beside many of their compounds, so one that has been made can seem unstable, most of all where that element is among its competing phases.", "The magnetic orders were compared without spin–orbit coupling, which is strong on Rh, and can change which is lowest.", "r²SCAN can give a metal moments that are too large, or that the real one lacks, and can choose the wrong order."], "structure": {"cell": {"a": 14.056, "b": 3.898, "c": 6.175, "beta": 105.4}, "sites": [["Fe", "2a", 0, 0, 0], ["Rh", "4i", 0.2763, 0, 0.3697], ["Pt", "4i", 0.0921, 0, 0.4435], ["Pt", "4i", 0.1809, 0, 0.9136], ["Pt", "4i", 0.3654, 0, 0.8197], ["Pt", "4i", 0.4544, 0, 0.27]], "relaxed_in": "r²SCAN", "starting_structure": "a calculated one from the Alexandria database"}, "values": {"plasma_frequency_eV": 4.36, "rms_fermi_velocity_1e5_m_per_s": 3.27, "resistivity_times_mean_free_path_1e-16_ohm_m2": 10.1, "lowest_plasma_frequency_eV": 3.86, "highest_plasma_frequency_eV": 4.88, "resistivity_times_mean_free_path_along_best_axis_1e-16_ohm_m2": 8.09, "resistivity_times_mean_free_path_along_worst_axis_1e-16_ohm_m2": 12.7, "spin_polarisation_of_current_percent": 11}, "ground_state": {"method": "r²SCAN", "program": "dft", "energy_above_hull_meV_per_atom": 15, "magnetic_order": "ferromagnetic"}, "notes_on_the_results": {"notes": ["The plasma frequency is 4.88 eV along b, 4.29 at 4° from the normal to the ab plane and 3.86 at 4° from a, with a root mean square of 4.36.", "The resistivity times λ is 8.09 × 10⁻¹⁶ Ω m² along b, 10.4 at 2° from the normal to the ab plane and 12.7 at 2° from a, with a harmonic mean of 10.1.", "The mean plasma frequency is 3.25 eV for the majority spin and 2.91 eV for the minority spin, which add in squares. In these sums the two spins have 0.55 and 0.46 states per eV and atom, with root-mean-square velocities of 3.30 and 3.23 × 10⁵ m/s. With one relaxation time, the current's spin polarisation is 11%, in favour of the majority spin."]}, "run_times": {"this_property": ["r²SCAN single point with band energies, 77 runs (11 atoms, 600 k-points, spin-polarised): from 26 s (bands at 392 k-points) to 2.6 min (bands at 398 k-points) on 16 vCPUs, summing to 83 min.", "BoltzTraP2, band interpolation and Boltzmann transport, 4 runs (11 atoms): from 5 s (19 bands, 128 irreducible k-points) to 50 s (20 bands, 2,740 irreducible k-points) on 4 vCPUs (AMD EPYC), summing to 76 s.", "BoltzTraP2, band interpolation and Boltzmann transport, 2 runs (11 atoms, 20 bands): 2.6 min (7,676 irreducible k-points) and 16 min (15,940 irreducible k-points) on 32 vCPUs.", "Together these used 32 vCPU-hours."]}}